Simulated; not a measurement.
{"formula": "Y4SnSb3", "space_group": "Pm-3m", "property": "orbital make-up of the electronic states", "method": {"name": "r²SCAN+rVV10, with Löwdin's projections of the states", "program": "our DFT code", "known_error": "In our tests on 61 crystals, our DFT code and VASP agreed within 0.05 eV on a centre and 1 point on a share nine times in ten, but another choice of orbitals often changes a share by 10 to 60% of itself, and typically moves a centre by 0.1 eV, or by 0.3 for an early metal's d and 0.7 for a metal's p."}, "notes": ["Our DFT code projects the states on free atoms' orbitals, made orthogonal by Löwdin's method, and our own script averages over energy, so counts and shares are approximate.", "A shell's centre is the mean energy of the middle 80% of its filled states, over all its element's atoms, and its marks are the means around their 10% and 90% points. Its count includes its share of the bonds, so a formally empty shell has one too.", "Energies are from the Fermi level, and states are counted down to −17 eV. A shell may have gaps between its marks, so its centre is a mean and needn't be a level. Weight in a distant band can pull a mark far out, and the centre too.", "Densities of states are of both spins, and are converged to about 5%, except beside narrow peaks and in dips. Those at the Fermi level are averaged over about 0.1 eV, so beside a steep edge they take in its tail.", "The rest of the states lies in shells that aren't named, such as most elements' outer s, or in no orbital, as between the atoms. Most metals' empty p shells aren't projected on, so their neighbours' counts and shares take in part of that weight.", "The d shell of Y is wide enough to take in part of the neighbours' states, so its weight in the filled states and at the Fermi level can be too high.", "These states are calculated without spin–orbit coupling, which would split Sb 5p and Sn 5p."], "values": {"filled_shells": {"Y 4d": {"electrons_per_atom": 2.0, "centre_eV": null, "lower_mark_eV": null, "upper_mark_eV": -0.5}, "Sn 5s": {"electrons_per_atom": 1.4, "centre_eV": -6.77, "lower_mark_eV": -6.9, "upper_mark_eV": -5.5}, "Sn 5p": {"electrons_per_atom": 3.1, "centre_eV": -1.16, "lower_mark_eV": -2.9, "upper_mark_eV": -0.3}, "Sb 5s": {"electrons_per_atom": 1.5, "centre_eV": -8.81, "lower_mark_eV": -9.3, "upper_mark_eV": -8.0}, "Sb 5p": {"electrons_per_atom": 3.9, "centre_eV": -1.94, "lower_mark_eV": -3.2, "upper_mark_eV": -0.8}}, "states_at_the_fermi_level_per_eV_per_atom": 0.29, "mean_states_per_eV_per_atom_in_ranges_from_the_fermi_level": {"−1.5 to 0 eV": 0.87, "−0.3 to 0 eV": 0.34, "0 to 0.3 eV": 0.27, "0 to 1.5 eV": 0.21}, "shares_at_the_fermi_level_percent": {"Y 4d": 42, "Sn 5p": 36, "Sb 5p": 20, "the rest": 2}, "states_at_the_fermi_level_per_eV_per_atom_of_its_element": {"Y 4d": 0.24, "Sn 5s": 0.006, "Sn 5p": 0.82, "Sb 5s": 0.003, "Sb 5p": 0.15}}, "structure": {"cell": {"a": 6.187}, "sites": [["Y", "1a", 0, 0, 0], ["Y", "3c", 0, 0.5, 0.5], ["Sn", "1b", 0.5, 0.5, 0.5], ["Sb", "3d", 0.5, 0, 0]], "relaxed_in": "r²SCAN+rVV10", "starting_structure": "a calculated one from the Alexandria database"}, "ground_state": {"method": "r²SCAN+rVV10", "program": "our DFT code", "energy_above_hull_meV_per_atom": 65, "magnetic_order": "none"}, "notes_on_the_results": {"notes": ["Part of Y 4d lies far down, among the s bands, which pull its lower mark down to −6.9 eV, and can pull its centre too, which comes out at −1.94 eV, so neither is given as a value.", "Within 1.5 eV of the Fermi level the density of states, per eV and atom and averaged over about 0.1 eV, is highest (1.49) at the lower end of that range. Within 1.5 eV of the Fermi level it is lowest (0.10) at +0.60 eV."]}, "run_times": {"this_property": ["Our DFT code, r²SCAN+rVV10 single point with density of states (8 atoms, 6×6×6 k-mesh, 11×11×11 k-mesh for the density of states): 19 s on 4 vCPUs (AMD EPYC)."]}}